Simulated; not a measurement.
{"formula": "Zr3B4", "space_group": "Immm", "property": "magnetic ground state among collinear orders", "method": {"name": "r²SCAN", "program": "dft", "known_error": "On metals with no moment on V to Ni or in an f shell in our tests, it told rightly whether a magnet has a net moment or is an antiferromagnet in 4 of 7, gave moments to 7 of 18 that have no magnetic order, and made weak magnets' moments several times too large. Its competing phases and elements may have used one too. Put on one zero, their energies agreed within 0.13 meV per atom in nine of ten, but about one magnetic run in fifty ended in another state."}, "notes": ["The moments are spins alone, and a site's is that within a sphere whose radius is about 0.4 of its atom's shortest bond.", "A label such as Zr2 counts that element's sites, in the structure's order."], "caution": "Some of these results are doubtful; see the notes after them.", "structure": {"cell": {"a": 3.211, "b": 3.551, "c": 14.894}, "sites": [["Zr", "2a", 0, 0, 0], ["Zr", "4j", 0.5, 0, 0.1826], ["B", "4i", 0, 0, 0.4377], ["B", "4j", 0.5, 0, 0.3747]], "relaxed_in": "r²SCAN", "starting_structure": "a calculated one from the Alexandria database"}, "values": {"magnetic_order": "ferromagnetic", "kind_of_order_is_decided_in_this_method": false, "net_moment_μB_per_formula_unit": 0.24, "magnetisation_T": 0.033, "site_moments_μB": {"Zr2": 0.04}, "spin_polarisation_at_fermi_level_percent": -29, "list_of_orders": [{"order": "parallel spins", "energy_meV_per_magnetic_atom": 0}, {"order": "no moments", "energy_meV_per_magnetic_atom": 1.3}]}, "ground_state": {"method": "r²SCAN", "program": "dft", "energy_above_hull_meV_per_atom": 38}, "notes_on_the_results": {"notes": ["By their coarse meshes of k-points, the list's energies can be several meV off.", "The polarisation is averaged over about 0.1 eV, and is negative since it favours the minority spin.", "The magnetic order is undecided, since the lowest states are too close to rank with confidence. The values are for one of them. DFT often gives a metal weak moments that the real one lacks, so this one's may not be real.", "This is the lowest state found from seven collinear starts. The list's distances and energies, per magnetic atom, are from rougher runs with fewer k-points, on the structure relaxed from parallel spins. With the two compared states relaxed and with the full k-points, the best other state lies 0.5 meV per magnetic atom higher. The atoms that count as magnetic here are 2/3 of the Zr."]}}